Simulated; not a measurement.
{"series": "A film of polar (Pca2₁) Hf₀.₅Zr₀.₅O₂, at the polar bulk's lattice, between Mo-ended MoN(0001) electrodes", "what_changes": "the film's orientation", "about": "These values are gathered from the members' own records, and the series may have further members that aren't given here. A pair of members is compared in the methods that have both. The methods disagree on it if two put it in opposite orders, each by more than any stated margin, and it's otherwise too close to tell if one is within that margin. Signs are counted likewise. A percentage is null where the mean size is within the margin. Agreement between methods doesn't show that they're right.", "quantities": [{"quantity": "the electron barrier at the top electrode, with the polarisation pointing towards it, with HSE06's band edges, in eV", "methods_and_checks": ["Each is a shorted, periodic stack at 0 K, relaxed in r²SCAN+rVV10 in VASP from one domain, with interfaces that the learned potential PET-MAD proposed. The other methods are single points on that structure. The electrodes are strained onto the film, by amounts and in cells that can differ between members. An alloy is one ordered arrangement. A stack with an electrode of pure Fe, Co or Ni has collinear spin, and any other has no spin, even if it's magnetic. A barrier is the distance from the Fermi level to the film's band edge, extrapolated to its outermost cations along the straight line of the electrostatic potential at its middle's atoms, whose slope is the field. In a polar (001) fluorite that line is fitted with a tail from each face, which falls to 31% a plane, so its field is the one that the middle would have without the faces' distortions. The values with HSE06's edges are r²SCAN+rVV10's, moved by HSE06's shift of the edge in the film's bulk, so for one bulk their changes are r²SCAN+rVV10's own. These ideal interfaces miss our marks against measured ones, which are rough, oxidised and full of defects. Our 52 barriers with HSE06's edges are a mean of 0.6 eV (28%) off, counting three that we couldn't calculate as wholly wrong, and their changes between electrodes 0.47 eV (94%), with 71% of signs right. In GaN the Fermi level always came out too near the valence band, by up to 1.2 eV. In our own tests, HSE06 in the whole stack differed from its edges alone by a mean of 0.15 eV, and by up to 0.7 (25%). An electrode twice as thick moved two stacks' barriers by up to 0.07 eV (3%), and Quantum ESPRESSO matched VASP's PBEsol barriers to a mean of 0.01 eV (under 1%). Faces of nearly the same energy can have very different barriers, and the search can miss a lower one. Between HfO₂, Hf₀.₅Zr₀.₅O₂ and ZrO₂ on one electrode, beyond the usual shift between those films, 30% of the barriers differed by over 0.25 eV (14% of their mean), and the worst by 2.5 eV, which can reverse the change on switching. So such a difference may come from the face that was found, and not from the film or electrode."], "members": [{"member": "(001), 8 cation planes thick", "note": "Its cell has 26 Å², with an electrode strained by up to 8%. It has doubts on spin.", "HSE06's edges on r²SCAN+rVV10's line-up": 2.66}, {"member": "(111), 6 cation planes thick", "note": "Its cell has 45 Å², with an electrode strained by up to 5%.", "HSE06's edges on r²SCAN+rVV10's line-up": 1.57}]}, {"quantity": "the electron barrier at the top electrode, with the polarisation pointing towards it, in eV", "methods_and_checks": ["Each is a shorted, periodic stack at 0 K, relaxed in r²SCAN+rVV10 in VASP from one domain, with interfaces that the learned potential PET-MAD proposed. The other methods are single points on that structure. The electrodes are strained onto the film, by amounts and in cells that can differ between members. An alloy is one ordered arrangement. A stack with an electrode of pure Fe, Co or Ni has collinear spin, and any other has no spin, even if it's magnetic. A barrier is the distance from the Fermi level to the film's band edge, extrapolated to its outermost cations along the straight line of the electrostatic potential at its middle's atoms, whose slope is the field. In a polar (001) fluorite that line is fitted with a tail from each face, which falls to 31% a plane, so its field is the one that the middle would have without the faces' distortions. These ideal interfaces miss our marks against measured ones, which are rough, oxidised and full of defects. Our 52 barriers with HSE06's edges are a mean of 0.6 eV (28%) off, counting three that we couldn't calculate as wholly wrong, and their changes between electrodes 0.47 eV (94%), with 71% of signs right. In GaN the Fermi level always came out too near the valence band, by up to 1.2 eV. In our own tests, HSE06 in the whole stack differed from its edges alone by a mean of 0.15 eV, and by up to 0.7 (25%). An electrode twice as thick moved two stacks' barriers by up to 0.07 eV (3%), and Quantum ESPRESSO matched VASP's PBEsol barriers to a mean of 0.01 eV (under 1%). Faces of nearly the same energy can have very different barriers, and the search can miss a lower one. Between HfO₂, Hf₀.₅Zr₀.₅O₂ and ZrO₂ on one electrode, beyond the usual shift between those films, 30% of the barriers differed by over 0.25 eV (14% of their mean), and the worst by 2.5 eV, which can reverse the change on switching. So such a difference may come from the face that was found, and not from the film or electrode."], "members": [{"member": "(001), 8 cation planes thick", "note": "Its cell has 26 Å², with an electrode strained by up to 8%. It has doubts on spin.", "r²SCAN+rVV10": 2.24, "PBEsol": 1.95, "LDA": 1.89, "RPBE": 2.03, "TASK": 2.61}, {"member": "(111), 6 cation planes thick", "note": "Its cell has 45 Å², with an electrode strained by up to 5%.", "r²SCAN+rVV10": 1.15, "PBEsol": 0.97, "LDA": 0.92, "RPBE": 1.03, "TASK": 1.43}], "agreement": {"margin": 0.05, "all methods": {"on_each_member's_sign": {"agree": 2, "disagree": 0}, "on_each_pair's_order": {"agree": 1, "disagree": 0}}, "PBEsol against r²SCAN+rVV10": {"on_each_member's_sign": {"agree": 2, "disagree": 0}, "on_each_pair's_order": {"agree": 1, "disagree": 0}, "mean_difference": -0.235, "mean_absolute_difference_as_percent_of_the_mean_size": 13.9, "mean_absolute_difference_in_changes_between_members_as_percent_of_their_mean_size": 10.1}, "LDA against r²SCAN+rVV10": {"on_each_member's_sign": {"agree": 2, "disagree": 0}, "on_each_pair's_order": {"agree": 1, "disagree": 0}, "mean_difference": -0.29, "mean_absolute_difference_as_percent_of_the_mean_size": 17.1, "mean_absolute_difference_in_changes_between_members_as_percent_of_their_mean_size": 11.0}, "RPBE against r²SCAN+rVV10": {"on_each_member's_sign": {"agree": 2, "disagree": 0}, "on_each_pair's_order": {"agree": 1, "disagree": 0}, "mean_difference": -0.165, "mean_absolute_difference_as_percent_of_the_mean_size": 9.7, "mean_absolute_difference_in_changes_between_members_as_percent_of_their_mean_size": 8.3}, "TASK against r²SCAN+rVV10": {"on_each_member's_sign": {"agree": 2, "disagree": 0}, "on_each_pair's_order": {"agree": 1, "disagree": 0}, "mean_difference": 0.325, "mean_absolute_difference_as_percent_of_the_mean_size": 19.2, "mean_absolute_difference_in_changes_between_members_as_percent_of_their_mean_size": 8.3}}}, {"quantity": "the electron barrier at the top electrode, with the polarisation pointing away from it, with HSE06's band edges, in eV", "methods_and_checks": ["Each is a shorted, periodic stack at 0 K, relaxed in r²SCAN+rVV10 in VASP from one domain, with interfaces that the learned potential PET-MAD proposed. The other methods are single points on that structure. The electrodes are strained onto the film, by amounts and in cells that can differ between members. An alloy is one ordered arrangement. A stack with an electrode of pure Fe, Co or Ni has collinear spin, and any other has no spin, even if it's magnetic. A barrier is the distance from the Fermi level to the film's band edge, extrapolated to its outermost cations along the straight line of the electrostatic potential at its middle's atoms, whose slope is the field. In a polar (001) fluorite that line is fitted with a tail from each face, which falls to 31% a plane, so its field is the one that the middle would have without the faces' distortions. The values with HSE06's edges are r²SCAN+rVV10's, moved by HSE06's shift of the edge in the film's bulk, so for one bulk their changes are r²SCAN+rVV10's own. These ideal interfaces miss our marks against measured ones, which are rough, oxidised and full of defects. Our 52 barriers with HSE06's edges are a mean of 0.6 eV (28%) off, counting three that we couldn't calculate as wholly wrong, and their changes between electrodes 0.47 eV (94%), with 71% of signs right. In GaN the Fermi level always came out too near the valence band, by up to 1.2 eV. In our own tests, HSE06 in the whole stack differed from its edges alone by a mean of 0.15 eV, and by up to 0.7 (25%). An electrode twice as thick moved two stacks' barriers by up to 0.07 eV (3%), and Quantum ESPRESSO matched VASP's PBEsol barriers to a mean of 0.01 eV (under 1%). Faces of nearly the same energy can have very different barriers, and the search can miss a lower one. Between HfO₂, Hf₀.₅Zr₀.₅O₂ and ZrO₂ on one electrode, beyond the usual shift between those films, 30% of the barriers differed by over 0.25 eV (14% of their mean), and the worst by 2.5 eV, which can reverse the change on switching. So such a difference may come from the face that was found, and not from the film or electrode."], "members": [{"member": "(001), 8 cation planes thick", "note": "Its cell has 26 Å², with an electrode strained by up to 8%. It has doubts on spin.", "HSE06's edges on r²SCAN+rVV10's line-up": 1.7}, {"member": "(111), 6 cation planes thick", "note": "Its cell has 45 Å², with an electrode strained by up to 5%.", "HSE06's edges on r²SCAN+rVV10's line-up": 1.84}]}, {"quantity": "the electron barrier at the top electrode, with the polarisation pointing away from it, in eV", "methods_and_checks": ["Each is a shorted, periodic stack at 0 K, relaxed in r²SCAN+rVV10 in VASP from one domain, with interfaces that the learned potential PET-MAD proposed. The other methods are single points on that structure. The electrodes are strained onto the film, by amounts and in cells that can differ between members. An alloy is one ordered arrangement. A stack with an electrode of pure Fe, Co or Ni has collinear spin, and any other has no spin, even if it's magnetic. A barrier is the distance from the Fermi level to the film's band edge, extrapolated to its outermost cations along the straight line of the electrostatic potential at its middle's atoms, whose slope is the field. In a polar (001) fluorite that line is fitted with a tail from each face, which falls to 31% a plane, so its field is the one that the middle would have without the faces' distortions. These ideal interfaces miss our marks against measured ones, which are rough, oxidised and full of defects. Our 52 barriers with HSE06's edges are a mean of 0.6 eV (28%) off, counting three that we couldn't calculate as wholly wrong, and their changes between electrodes 0.47 eV (94%), with 71% of signs right. In GaN the Fermi level always came out too near the valence band, by up to 1.2 eV. In our own tests, HSE06 in the whole stack differed from its edges alone by a mean of 0.15 eV, and by up to 0.7 (25%). An electrode twice as thick moved two stacks' barriers by up to 0.07 eV (3%), and Quantum ESPRESSO matched VASP's PBEsol barriers to a mean of 0.01 eV (under 1%). Faces of nearly the same energy can have very different barriers, and the search can miss a lower one. Between HfO₂, Hf₀.₅Zr₀.₅O₂ and ZrO₂ on one electrode, beyond the usual shift between those films, 30% of the barriers differed by over 0.25 eV (14% of their mean), and the worst by 2.5 eV, which can reverse the change on switching. So such a difference may come from the face that was found, and not from the film or electrode."], "members": [{"member": "(001), 8 cation planes thick", "note": "Its cell has 26 Å², with an electrode strained by up to 8%. It has doubts on spin.", "r²SCAN+rVV10": 1.28, "PBEsol": 1.03, "LDA": 0.98, "RPBE": 1.11, "TASK": 1.59}, {"member": "(111), 6 cation planes thick", "note": "Its cell has 45 Å², with an electrode strained by up to 5%.", "r²SCAN+rVV10": 1.42, "PBEsol": 1.2, "LDA": 1.16, "RPBE": 1.28, "TASK": 1.74}], "agreement": {"margin": 0.05, "all methods": {"on_each_member's_sign": {"agree": 2, "disagree": 0}, "on_each_pair's_order": {"agree": 1, "disagree": 0}}, "PBEsol against r²SCAN+rVV10": {"on_each_member's_sign": {"agree": 2, "disagree": 0}, "on_each_pair's_order": {"agree": 1, "disagree": 0}, "mean_difference": -0.235, "mean_absolute_difference_as_percent_of_the_mean_size": 17.4, "mean_absolute_difference_in_changes_between_members_as_percent_of_their_mean_size": 21.4}, "LDA against r²SCAN+rVV10": {"on_each_member's_sign": {"agree": 2, "disagree": 0}, "on_each_pair's_order": {"agree": 1, "disagree": 0}, "mean_difference": -0.28, "mean_absolute_difference_as_percent_of_the_mean_size": 20.7, "mean_absolute_difference_in_changes_between_members_as_percent_of_their_mean_size": 28.6}, "RPBE against r²SCAN+rVV10": {"on_each_member's_sign": {"agree": 2, "disagree": 0}, "on_each_pair's_order": {"agree": 1, "disagree": 0}, "mean_difference": -0.155, "mean_absolute_difference_as_percent_of_the_mean_size": 11.5, "mean_absolute_difference_in_changes_between_members_as_percent_of_their_mean_size": 21.4}, "TASK against r²SCAN+rVV10": {"on_each_member's_sign": {"agree": 2, "disagree": 0}, "on_each_pair's_order": {"agree": 1, "disagree": 0}, "mean_difference": 0.315, "mean_absolute_difference_as_percent_of_the_mean_size": 23.3, "mean_absolute_difference_in_changes_between_members_as_percent_of_their_mean_size": 7.1}}}, {"quantity": "the upward polarisation in the film's middle, as a share of the bulk's at the same strain, after relaxing from the upward state", "methods_and_checks": ["Each is a shorted, periodic stack at 0 K, relaxed in r²SCAN+rVV10 in VASP from one domain, with interfaces that the learned potential PET-MAD proposed. The other methods are single points on that structure. The electrodes are strained onto the film, by amounts and in cells that can differ between members. An alloy is one ordered arrangement. A stack with an electrode of pure Fe, Co or Ni has collinear spin, and any other has no spin, even if it's magnetic. The barriers' changes on switching also miss our mark. Eight are a mean of 0.7 eV (130%) from measured ones, which is worse than guessing no change. SrRuO₃'s screening length on BaTiO₃ is 2.1 and 3.4 times two measured ones. An electrode twice as thick moved two stacks' changes by 0.05 eV (14 and 10%). Faces of nearly the same energy can have very different barriers, and the search can miss a lower one. Between HfO₂, Hf₀.₅Zr₀.₅O₂ and ZrO₂ on one electrode, beyond the usual shift between those films, 30% of the barriers differed by over 0.25 eV (14% of their mean), and the worst by 2.5 eV, which can reverse the change on switching. So such a difference may come from the face that was found, and not from the film or electrode."], "members": [{"member": "(001), 8 cation planes thick", "note": "Its cell has 26 Å², with an electrode strained by up to 8%. It has doubts on spin.", "r²SCAN+rVV10": 1.15}, {"member": "(111), 6 cation planes thick", "note": "Its cell has 45 Å², with an electrode strained by up to 5%.", "r²SCAN+rVV10": 0.89}]}, {"quantity": "the top electrode's electron barrier with the polarisation pointing away from it, less that with it pointing towards it, in eV", "methods_and_checks": ["Each is a shorted, periodic stack at 0 K, relaxed in r²SCAN+rVV10 in VASP from one domain, with interfaces that the learned potential PET-MAD proposed. The other methods are single points on that structure. The electrodes are strained onto the film, by amounts and in cells that can differ between members. An alloy is one ordered arrangement. A stack with an electrode of pure Fe, Co or Ni has collinear spin, and any other has no spin, even if it's magnetic. A barrier is the distance from the Fermi level to the film's band edge, extrapolated to its outermost cations along the straight line of the electrostatic potential at its middle's atoms, whose slope is the field. In a polar (001) fluorite that line is fitted with a tail from each face, which falls to 31% a plane, so its field is the one that the middle would have without the faces' distortions. A cubic electrode on a perovskite starts from one registry in both polarities, and otherwise each polarity has its own lowest interfaces. A change in their bonding can outweigh the imperfect screening, and reverse the sign. The barriers' changes on switching also miss our mark. Eight are a mean of 0.7 eV (130%) from measured ones, which is worse than guessing no change. SrRuO₃'s screening length on BaTiO₃ is 2.1 and 3.4 times two measured ones. An electrode twice as thick moved two stacks' changes by 0.05 eV (14 and 10%). Faces of nearly the same energy can have very different barriers, and the search can miss a lower one. Between HfO₂, Hf₀.₅Zr₀.₅O₂ and ZrO₂ on one electrode, beyond the usual shift between those films, 30% of the barriers differed by over 0.25 eV (14% of their mean), and the worst by 2.5 eV, which can reverse the change on switching. So such a difference may come from the face that was found, and not from the film or electrode."], "members": [{"member": "(001), 8 cation planes thick", "note": "Its cell has 26 Å², with an electrode strained by up to 8%. It has doubts on spin.", "r²SCAN+rVV10": -0.96, "PBEsol": -0.92, "LDA": -0.91, "RPBE": -0.93, "TASK": -1.02}, {"member": "(111), 6 cation planes thick", "note": "Its cell has 45 Å², with an electrode strained by up to 5%.", "r²SCAN+rVV10": 0.26, "PBEsol": 0.24, "LDA": 0.24, "RPBE": 0.25, "TASK": 0.3}], "agreement": {"margin": 0.05, "all methods": {"on_each_member's_sign": {"agree": 2, "disagree": 0}, "on_each_pair's_order": {"agree": 1, "disagree": 0}}, "PBEsol against r²SCAN+rVV10": {"on_each_member's_sign": {"agree": 2, "disagree": 0}, "on_each_pair's_order": {"agree": 1, "disagree": 0}, "mean_difference": 0.01, "mean_absolute_difference_as_percent_of_the_mean_size": 4.9, "mean_absolute_difference_in_changes_between_members_as_percent_of_their_mean_size": 4.9}, "LDA against r²SCAN+rVV10": {"on_each_member's_sign": {"agree": 2, "disagree": 0}, "on_each_pair's_order": {"agree": 1, "disagree": 0}, "mean_difference": 0.015, "mean_absolute_difference_as_percent_of_the_mean_size": 5.7, "mean_absolute_difference_in_changes_between_members_as_percent_of_their_mean_size": 5.7}, "RPBE against r²SCAN+rVV10": {"on_each_member's_sign": {"agree": 2, "disagree": 0}, "on_each_pair's_order": {"agree": 1, "disagree": 0}, "mean_difference": 0.01, "mean_absolute_difference_as_percent_of_the_mean_size": 3.3, "mean_absolute_difference_in_changes_between_members_as_percent_of_their_mean_size": 3.3}, "TASK against r²SCAN+rVV10": {"on_each_member's_sign": {"agree": 2, "disagree": 0}, "on_each_pair's_order": {"agree": 1, "disagree": 0}, "mean_difference": -0.01, "mean_absolute_difference_as_percent_of_the_mean_size": 8.2, "mean_absolute_difference_in_changes_between_members_as_percent_of_their_mean_size": 8.2}}}, {"quantity": "the top electrode's effective screening length, in Å", "methods_and_checks": ["Each is a shorted, periodic stack at 0 K, relaxed in r²SCAN+rVV10 in VASP from one domain, with interfaces that the learned potential PET-MAD proposed. The other methods are single points on that structure. The electrodes are strained onto the film, by amounts and in cells that can differ between members. An alloy is one ordered arrangement. A stack with an electrode of pure Fe, Co or Ni has collinear spin, and any other has no spin, even if it's magnetic. A barrier is the distance from the Fermi level to the film's band edge, extrapolated to its outermost cations along the straight line of the electrostatic potential at its middle's atoms, whose slope is the field. In a polar (001) fluorite that line is fitted with a tail from each face, which falls to 31% a plane, so its field is the one that the middle would have without the faces' distortions. The effective screening length is ε₀ times the barrier's change on switching, over the displacement field's. A cubic electrode on a perovskite starts from one registry in both polarities, and otherwise each polarity has its own lowest interfaces. A change in their bonding can outweigh the imperfect screening, and reverse the sign. The barriers' changes on switching also miss our mark. Eight are a mean of 0.7 eV (130%) from measured ones, which is worse than guessing no change. SrRuO₃'s screening length on BaTiO₃ is 2.1 and 3.4 times two measured ones. An electrode twice as thick moved two stacks' changes by 0.05 eV (14 and 10%). Faces of nearly the same energy can have very different barriers, and the search can miss a lower one. Between HfO₂, Hf₀.₅Zr₀.₅O₂ and ZrO₂ on one electrode, beyond the usual shift between those films, 30% of the barriers differed by over 0.25 eV (14% of their mean), and the worst by 2.5 eV, which can reverse the change on switching. So such a difference may come from the face that was found, and not from the film or electrode."], "members": [{"member": "(001), 8 cation planes thick", "note": "Its cell has 26 Å², with an electrode strained by up to 8%. It has doubts on spin.", "r²SCAN+rVV10": -0.064}, {"member": "(111), 6 cation planes thick", "note": "Its cell has 45 Å², with an electrode strained by up to 5%.", "r²SCAN+rVV10": 0.042}]}, {"quantity": "the field along the polarisation, in MV/cm", "methods_and_checks": ["Each is a shorted, periodic stack at 0 K, relaxed in r²SCAN+rVV10 in VASP from one domain, with interfaces that the learned potential PET-MAD proposed. The other methods are single points on that structure. The electrodes are strained onto the film, by amounts and in cells that can differ between members. An alloy is one ordered arrangement. A stack with an electrode of pure Fe, Co or Ni has collinear spin, and any other has no spin, even if it's magnetic. A barrier is the distance from the Fermi level to the film's band edge, extrapolated to its outermost cations along the straight line of the electrostatic potential at its middle's atoms, whose slope is the field. In a polar (001) fluorite that line is fitted with a tail from each face, which falls to 31% a plane, so its field is the one that the middle would have without the faces' distortions. A cubic electrode on a perovskite starts from one registry in both polarities, and otherwise each polarity has its own lowest interfaces. A change in their bonding can outweigh the imperfect screening, and reverse the sign. The barriers' changes on switching also miss our mark. Eight are a mean of 0.7 eV (130%) from measured ones, which is worse than guessing no change. SrRuO₃'s screening length on BaTiO₃ is 2.1 and 3.4 times two measured ones. An electrode twice as thick moved two stacks' changes by 0.05 eV (14 and 10%). Faces of nearly the same energy can have very different barriers, and the search can miss a lower one. Between HfO₂, Hf₀.₅Zr₀.₅O₂ and ZrO₂ on one electrode, beyond the usual shift between those films, 30% of the barriers differed by over 0.25 eV (14% of their mean), and the worst by 2.5 eV, which can reverse the change on switching. So such a difference may come from the face that was found, and not from the film or electrode."], "members": [{"member": "(001), 8 cation planes thick", "note": "Its cell has 26 Å², with an electrode strained by up to 8%. It has doubts on spin.", "r²SCAN+rVV10": 5.44, "PBEsol": 5.2, "LDA": 5.18, "RPBE": 5.25, "TASK": 5.78}, {"member": "(111), 6 cation planes thick", "note": "Its cell has 45 Å², with an electrode strained by up to 5%.", "r²SCAN+rVV10": -1.78, "PBEsol": -1.6, "LDA": -1.59, "RPBE": -1.68, "TASK": -2.04}], "agreement": {"margin": 0.3, "all methods": {"on_each_member's_sign": {"agree": 2, "disagree": 0}, "on_each_pair's_order": {"agree": 1, "disagree": 0}}, "PBEsol against r²SCAN+rVV10": {"on_each_member's_sign": {"agree": 2, "disagree": 0}, "on_each_pair's_order": {"agree": 1, "disagree": 0}, "mean_difference": -0.03, "mean_absolute_difference_as_percent_of_the_mean_size": 5.8, "mean_absolute_difference_in_changes_between_members_as_percent_of_their_mean_size": 5.8}, "LDA against r²SCAN+rVV10": {"on_each_member's_sign": {"agree": 2, "disagree": 0}, "on_each_pair's_order": {"agree": 1, "disagree": 0}, "mean_difference": -0.035, "mean_absolute_difference_as_percent_of_the_mean_size": 6.2, "mean_absolute_difference_in_changes_between_members_as_percent_of_their_mean_size": 6.2}, "RPBE against r²SCAN+rVV10": {"on_each_member's_sign": {"agree": 2, "disagree": 0}, "on_each_pair's_order": {"agree": 1, "disagree": 0}, "mean_difference": -0.045, "mean_absolute_difference_as_percent_of_the_mean_size": 4.0, "mean_absolute_difference_in_changes_between_members_as_percent_of_their_mean_size": 4.0}, "TASK against r²SCAN+rVV10": {"on_each_member's_sign": {"agree": 2, "disagree": 0}, "on_each_pair's_order": {"agree": 1, "disagree": 0}, "mean_difference": 0.04, "mean_absolute_difference_as_percent_of_the_mean_size": 8.3, "mean_absolute_difference_in_changes_between_members_as_percent_of_their_mean_size": 8.3}}}]}